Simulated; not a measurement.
{"formula": "Rb2CuBr2Cl2", "space_group": "Cmce", "property": "surface energy and band edges", "of": {"face": "(1 1 0)", "termination": "Cl, with Br at 0.45 Å beneath it as cut"}, "method": {"name": "r²SCAN+rVV10 on a slab, with HSE06 for the band edges that are marked so", "program": "dft", "known_error": "Magnets with a gap are untested, and on ten faces of other crystals ionisation energies were on average 0.8 eV too low in r²SCAN and 0.4 eV off in HSE06, and up to 1.7 and 1.1 too low."}, "notes": ["The slab was started in the crystal's magnetic order, and no other was tried at the face.", "The moments are sizes, for each element's outermost atoms, however deep those lie. Each is within a sphere whose radius is about 0.4 of its atom's shortest bond, so a change in that bond at the face changes the value by that alone.", "The cut breaks 9.5 Rb–Br (3.42 to 3.57 Å), 6.3 Rb–Cl (3.34 Å) and 3.2 Cu–Cl (2.77 Å) bonds per nm², for the two new faces together.", "The slab's atoms weren't shaken in DFT, so any distortion that orders the orbitals at the face may have been missed. In our tests with a U on six faces whose ions have a choice of orbitals, shaking lowered two surface energies, by 12 and 23%.", "The slab is bare and stoichiometric. A learned potential (PET-OMat) chose its cut and starting positions, from which r²SCAN+rVV10 relaxed it, with its middle held. A reconstruction may have been missed.", "The remaining notes are on the crystal's structure and ground state.", "Without a U, the gap in r²SCAN+rVV10 of a compound with moments on an open d shell can be several times too narrow.", "r²SCAN+rVV10 can choose the wrong magnetic order, or give one to a crystal that really has none."], "caution": "The crystal's structure or ground state is in some doubt; see the notes after the results.", "values": {"surface_energy_J_per_m2": 0.28, "ionisation_energy_eV": 6.14, "electron_affinity_eV": 5.38, "ionisation_energy_hse06_eV": 7.16, "electron_affinity_hse06_eV": 4.79, "gap_at_face_eV": 0.75, "tensile_surface_stress_averaged_over_directions_N_per_m": 0.1, "outer_atoms_move_out_from_slab_middle_A": {"Cl": -0.07}, "moment_within_spheres_of_topmost_atoms_μB": {"Cu": 0.55}, "their_moment_within_spheres_in_the_crystal_μB": {"Cu": 0.55}}, "structure": {"cell": {"a": 16.258, "b": 7.117, "c": 7.117}, "sites": [["Rb", "8d", 0.3657, 0, 0], ["Cu", "4a", 0, 0, 0], ["Br", "8d", 0.1555, 0, 0], ["Cl", "8f", 0, 0.2244, 0.2244]], "relaxed_in": "r²SCAN+rVV10", "starting_structure": "a measured one from the Crystallography Open Database", "slab": {"atoms": 84, "thickness_A": 19.6, "surface_cell": {"a": 7.12, "b": 17.75, "gamma": 90.0}}}, "ground_state": {"method": "r²SCAN+rVV10", "program": "dft", "energy_above_hull_meV_per_atom": 0, "magnetic_order": "antiferromagnetic", "kind_of_order_is_decided_in_this_method": false}, "notes_on_the_results": {"notes": ["Another cut of this face gives 0.28 J/m².", "The remaining notes are on the crystal's structure and ground state.", "The magnetic order is undecided, since the lowest states are too close to rank with confidence.", "The gap depends on the order: in r²SCAN+rVV10 and on the same k-points, another state, with a net moment of 1.0 μB per formula unit, has a gap that is 0.06 eV narrower."]}, "run_times": {"this_property": ["The learned potential PET-OMat, first guess at the structure, which DFT may not use (28 atoms): 9 s on 4 vCPUs (AMD EPYC).", "The learned potential PET-OMat, screening and relaxations of candidate slabs, 4 runs: from 54 s (at most 96 atoms, 1 face) to 4.1 min (at most 200 atoms, 2 faces) on 16 vCPUs, summing to 9.8 min.", "r²SCAN+rVV10 relaxation in a fixed cell, 8 runs (spin-polarised, cell with vacuum): from 55 s (28 atoms, 16 k-points, 4 steps) to 7.5 min (84 atoms, 8 k-points, 4 steps) on 16 vCPUs, summing to 25 min.", "r²SCAN+rVV10 single point, 15 runs (spin-polarised): from 20 s (28 atoms, 9 k-points, cell with vacuum) to 3.9 min (84 atoms, 8 k-points, cell with vacuum) on 16 vCPUs, summing to 17 min.", "r²SCAN+rVV10 single point with band energies, 6 runs (spin-polarised): from 16 s (28 atoms, 8 k-points, bands at 1 k-point) to 8.8 min (84 atoms, 8 k-points, bands at 17 k-points, cell with vacuum) on 16 vCPUs, summing to 22 min.", "HSE06 single point with band energies (28 atoms, 8 k-points, bands at 4 k-points, spin-polarised): 69 s on 32 vCPUs (AMD EPYC).", "HSE06 single point, 4 runs (spin-polarised, cell with vacuum): from 2.9 min (28 atoms, 9 k-points) to 7.0 min (56 atoms, 3 k-points) on 16 vCPUs, summing to 20 min.", "Together these used 26 vCPU-hours.", "These runs were for 4 cuts of its faces together."]}}